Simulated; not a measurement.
{"formula": "Sc2HfZn8", "space_group": "C2/m", "property": "plasma frequency and Fermi velocity", "method": {"name": "r²SCAN", "program": "The DFT code and BoltzTraP2 26.3.1", "known_error": "In our tests on 28 metals, its plasma frequencies missed the measured ones by 13% in the median and were mostly too high, most of all in the magnets Fe and FeSn, at 1.7 and 2.6 times the measured."}, "notes": ["BoltzTraP2 interpolated the bands from 2342 irreducible k-points. The sums over the Fermi surface are at 300 K, without spin–orbit coupling. The plasma frequency is Drude's, unscreened. All electrons are taken to have one mean free path λ, which isn't calculated. Correlations that make electrons heavier are left out.", "The remaining notes are on the crystal's structure and ground state.", "The crystal's structure is within 0.1 Å of space group Immm."], "structure": {"cell": {"a": 14.902, "b": 4.621, "c": 5.548, "beta": 111.59}, "sites": [["Sc", "4i", 0.1876, 0, 0.6947], ["Hf", "2a", 0, 0, 0], ["Zn", "4h", 0, 0.2468, 0.5], ["Zn", "4i", 0.2006, 0, 0.2078], ["Zn", "4i", 0.3749, 0, 0.6462], ["Zn", "4i", 0.3774, 0, 0.1021]], "relaxed_in": "r²SCAN", "starting_structure": "a calculated one from the Alexandria database"}, "values": {"plasma_frequency_eV": 3.75, "rms_fermi_velocity_1e5_m_per_s": 4.49, "resistivity_times_mean_free_path_1e-16_ohm_m2": 16.9, "lowest_plasma_frequency_eV": 3.01, "highest_plasma_frequency_eV": 4.32, "resistivity_times_mean_free_path_along_best_axis_1e-16_ohm_m2": 13.4, "resistivity_times_mean_free_path_along_worst_axis_1e-16_ohm_m2": 23.0}, "ground_state": {"method": "r²SCAN", "program": "dft", "energy_above_hull_meV_per_atom": 81, "magnetic_order": "none"}, "notes_on_the_results": {"notes": ["The plasma frequency is 4.32 eV at 7° from c, 3.82 along b and 3.01 at 7° from the normal to the bc plane, with a root mean square of 3.75. On their own k-mesh, these sums have 0.43 states per eV and atom at the Fermi level.", "The resistivity times λ is 13.4 × 10⁻¹⁶ Ω m² at 7° from c, 16.8 along b and 23.0 at 7° from the normal to the bc plane, with a harmonic mean of 16.9."]}, "run_times": {"this_property": ["r²SCAN single point with band energies, 7 runs (11 atoms, 243 k-points): from 7 s (bands at 116 k-points) to 55 s (bands at 2,342 k-points) on 16 vCPUs, summing to 2.2 min.", "BoltzTraP2, band interpolation and Boltzmann transport, 4 runs (11 atoms, 5 bands): from 4 s (116 irreducible k-points) to 30 s (2,342 irreducible k-points) on 4 vCPUs (AMD EPYC), summing to 43 s.", "Together these used 39 vCPU-minutes."]}}